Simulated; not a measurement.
{"material": "amorphous Zn₆₅Ga₂₃Al₁₂ oxide", "family": "amorphous oxide semiconductors", "design": {"base": "Zn", "second": "Al", "second_percent": 12, "third": "Ga", "third_percent": 23, "fourth": null, "fourth_percent": 0}, "nominal_atomic_percent": {"Al": 5.52, "Ga": 10.57, "O": 54.02, "Zn": 29.89}, "method": "One cell of this glass, which learned potentials quenched from the melt and DFT then relaxed. One cell's values scatter about the glass's. Springs kept the hot anions from pairing. So fast a quench leaves more disorder than a real glass has, and the composition may really crystallise or unmix. VASP then calculated the cells in r²SCAN+rVV10 at one k-point, without spin. A cell counts as relaxed if no force is over 0.15 eV/Å. A learned potential proposes how the ions follow a strain or a field, and directions in which it slides are pinned. That can leave one cell's modulus a fifth too high. The moduli are Voigt's averages, an upper bound. Neighbours are counted within 1.32 times the cation's usual distance to its three nearest anions, and their means are over the cations. The mean bond length averages each kind of bond's median. The formation energy is from the elements' crystals and molecules, whose runs had their own cutoff and k-meshes, with no correction. The electrons' responses are plain r²SCAN's. ε∞ is from our DFT code, by perturbation theory on a 3×3×3 mesh, with the cells as VASP had relaxed them. The ions' part of κ is VASP's, with Born charges from a finite field at one k-point. The spectrum is VASP's, of independent electrons on a 3×3×3 mesh, with the empty bands raised by HSE06's shift. Tauc's line is fitted where α is 30,000 to 200,000 per cm, and no gap is given where it ends well below the cells' lowest transitions. The index is at 633 nm, from our DFT code's ε∞, with that spectrum's dispersion.", "check_against_measurements": {"summary": "Against measurements on dense films and bulk glasses of oxides and oxynitrides, this method's mean error, and its root-mean-square error in a change, were: density 1% low and 5% (45 cases); Young's modulus 18% low and 21% (29 cases); index 1% high and 3% (34 cases); dielectric constant κ 3% low and 37% (76 cases); Tauc gap 13% low and 23% (31 cases, and 1 with no value). Over amorphous materials of all sorts, they were 1% high and 2% for 50 bond lengths, and 1% high and 13% for 53 coordination numbers. No formation energy or thermal conductivity was compared. Those cases had ε∞ from VASP's finite field at one k-point, so the index and κ with our DFT code's ε∞ haven't been compared with measurements.", "properties": {"density": {"bar": "met", "least_change_taken_as_resolved": "12%"}, "Young's modulus": {"bar": "missed, with an error in a change of 21% (23% among films), against a bar of 11% and 64% for predicting no change", "least_change_taken_as_resolved": "26%"}, "refractive index": {"bar": "missed, with an error in a change of 4.1% among films, against a bar of 3.5% and 19% for predicting no change", "least_change_taken_as_resolved": "7%"}, "dielectric constant κ": {"bar": "missed, with an error in a change of 37% (45% among films), against a bar of 15% and 90% for predicting no change", "least_change_taken_as_resolved": "57%"}, "mean bond length": {"bar": "missed, with an error in a change of 2.7% among films, against a bar of 2% and 22% for predicting no change", "least_change_taken_as_resolved": "4%"}, "mean coordination number": {"bar": "missed, with an error in a change of 13% (15% among films), against a bar of 10% and 69% for predicting no change", "least_change_taken_as_resolved": "17%"}}}, "atoms_in_the_cell": {"Al": 6, "Ga": 10, "O": 53, "Zn": 29}, "density_g_per_cm3": 5.043, "youngs_modulus_gpa": 98.757, "mean_coordination": 4.178, "mean_bond_length_angstrom": 1.932, "formation_energy_ev_per_atom": -1.911, "static_dielectric_constant": 10.124, "refractive_index": 1.958, "bulk_modulus_gpa": 90.821, "shear_modulus_gpa": 37.443, "electronic_dielectric_constant": 3.691, "hse06_gap_between_levels_at_gamma_ev": 2.836, "failures": [], "structure_from_the_learned_potential": {"cubic_cell_side_angstrom": 10.62, "positions_angstrom": {"Al": [[2.811, 2.844, 3.342], [3.995, 5.586, 3.384], [6.441, 1.822, 10.534], [8.968, 6.5, 6.143], [8.111, 5.097, 3.728], [0.449, 7.844, 0.101]], "Ga": [[4.507, 1.508, 6.869], [10.347, 1.85, 6.434], [10.539, 3.857, 4.362], [8.423, 6.514, 9.253], [6.831, 8.352, 7.22], [5.68, 4.841, 9.346], [4.157, 9.494, 8.461], [1.177, 6.181, 2.45], [7.445, 10.211, 3.06], [0.301, 4.859, 10.35]], "O": [[3.361, 2.859, 7.371], [4.918, 6.544, 4.548], [0.31, 0.219, 5.614], [7.333, 7.083, 6.008], [5.296, 0.788, 0.717], [1.061, 2.502, 3.531], [0.725, 3.507, 6.111], [7.459, 8.039, 8.997], [0.323, 1.398, 8.167], [9.12, 4.141, 2.645], [2.733, 2.737, 1.552], [5.987, 3.021, 9.332], [3.248, 10.194, 2.319], [9.991, 1.033, 1.718], [1.919, 1.272, 10.23], [9.078, 5.034, 5.202], [4.346, 2.055, 3.604], [8.926, 2.883, 7.517], [7.894, 6.712, 3.102], [7.86, 0.948, 9.766], [9.373, 2.26, 4.811], [1.407, 4.932, 1.154], [1.231, 4.428, 8.83], [3.719, 0.336, 5.715], [2.937, 6.799, 2.557], [6.694, 4.182, 4.294], [4.756, 4.704, 2.098], [7.038, 2.888, 1.204], [4.999, 8.334, 7.235], [5.098, 0.454, 8.31], [7.218, 5.523, 10.24], [7.825, 9.847, 6.8], [6.324, 1.928, 6.506], [2.374, 8.405, 5.013], [6.108, 5.039, 7.561], [5.834, 9.474, 3.52], [5.391, 7.637, 1.49], [3.09, 4.352, 4.258], [10.486, 9.368, 10.134], [10.132, 7.74, 5.864], [9.091, 9.721, 3.785], [9.814, 3.411, 10.605], [7.858, 9.298, 1.393], [0.348, 7.768, 1.907], [0.679, 5.597, 4.066], [1.988, 7.256, 10.138], [2.396, 9.599, 7.978], [4.61, 8.832, 10.09], [9.234, 5.888, 7.771], [4.032, 5.442, 9.886], [9.931, 6.467, 10.363], [7.194, 1.362, 3.333], [2.572, 6.106, 6.731]], "Zn": [[2.008, 2.478, 8.678], [9.107, 10.399, 0.377], [2.485, 6.072, 8.653], [1.178, 6.902, 5.496], [6.561, 8.263, 0.068], [7.03, 0.536, 7.921], [3.859, 7.499, 5.958], [7.064, 3.364, 7.613], [10.424, 0.8, 3.716], [6.143, 7.525, 3.278], [9.17, 8.087, 2.641], [4.464, 0.203, 3.958], [0.846, 2.18, 1.148], [5.723, 3.078, 2.729], [3.412, 1.042, 0.822], [2.056, 10.062, 6.109], [8.593, 2.249, 2.293], [9.414, 2.072, 9.242], [6.095, 5.495, 5.733], [1.137, 10.42, 9.146], [4.925, 9.607, 1.425], [9.416, 9.51, 5.741], [3.364, 4.391, 0.785], [2.632, 8.656, 3.149], [7.405, 2.362, 4.988], [10.31, 4.352, 7.517], [2.648, 4.188, 6.158], [3.79, 7.237, 0.373], [8.208, 4.382, 0.808]]}}, "structure_relaxed_by_dft": {"cubic_cell_side_angstrom": 10.587, "positions_angstrom": {"Al": [[2.807, 2.825, 3.327], [3.993, 5.572, 3.345], [6.425, 1.811, 10.505], [8.929, 6.478, 6.13], [8.09, 5.076, 3.723], [0.448, 7.835, 0.107]], "Ga": [[4.505, 1.509, 6.854], [10.311, 1.844, 6.402], [10.501, 3.841, 4.328], [8.4, 6.523, 9.234], [6.805, 8.339, 7.184], [5.654, 4.836, 9.328], [4.137, 9.456, 8.45], [1.18, 6.15, 2.441], [7.42, 10.171, 3.055], [0.302, 4.854, 10.318]], "O": [[3.357, 2.863, 7.346], [4.894, 6.517, 4.528], [0.32, 0.218, 5.582], [7.302, 7.069, 5.96], [5.302, 0.772, 0.744], [1.058, 2.481, 3.492], [0.731, 3.491, 6.075], [7.434, 8.047, 8.966], [0.321, 1.384, 8.138], [9.109, 4.128, 2.643], [2.761, 2.71, 1.542], [5.972, 3.012, 9.305], [3.219, 10.172, 2.299], [9.967, 1.021, 1.698], [1.907, 1.267, 10.188], [9.04, 5.006, 5.205], [4.335, 2.052, 3.644], [8.904, 2.873, 7.49], [7.894, 6.685, 3.088], [7.846, 0.948, 9.74], [9.337, 2.242, 4.777], [1.396, 4.87, 1.171], [1.234, 4.419, 8.798], [3.71, 0.313, 5.722], [2.937, 6.782, 2.52], [6.67, 4.167, 4.273], [4.764, 4.687, 2.069], [7.032, 2.886, 1.192], [4.974, 8.3, 7.216], [5.083, 0.455, 8.309], [7.184, 5.537, 10.22], [7.8, 9.838, 6.764], [6.315, 1.938, 6.495], [2.34, 8.387, 4.96], [6.091, 5.047, 7.542], [5.812, 9.434, 3.543], [5.39, 7.59, 1.512], [3.063, 4.353, 4.209], [10.43, 9.336, 10.092], [10.102, 7.713, 5.888], [9.075, 9.683, 3.773], [9.779, 3.404, 10.582], [7.826, 9.252, 1.39], [0.39, 7.782, 1.918], [0.647, 5.597, 4.055], [1.97, 7.22, 10.119], [2.373, 9.526, 7.956], [4.583, 8.793, 10.083], [9.193, 5.861, 7.758], [4.0, 5.434, 9.852], [9.889, 6.46, 10.375], [7.158, 1.359, 3.31], [2.577, 6.099, 6.7]], "Zn": [[2.001, 2.476, 8.645], [9.06, 10.366, 0.369], [2.483, 6.074, 8.614], [1.173, 6.879, 5.49], [6.525, 8.214, 0.07], [7.022, 0.55, 7.904], [3.842, 7.512, 5.904], [7.062, 3.384, 7.592], [10.4, 0.775, 3.687], [6.142, 7.494, 3.303], [9.158, 8.059, 2.624], [4.435, 0.189, 3.957], [0.854, 2.189, 1.147], [5.707, 3.042, 2.711], [3.409, 1.015, 0.79], [2.04, 10.019, 6.093], [8.576, 2.237, 2.275], [9.398, 2.076, 9.221], [6.055, 5.469, 5.711], [1.119, 10.38, 9.106], [4.923, 9.558, 1.46], [9.399, 9.484, 5.73], [3.356, 4.363, 0.765], [2.519, 8.642, 3.084], [7.376, 2.345, 4.966], [10.293, 4.344, 7.485], [2.651, 4.183, 6.12], [3.772, 7.2, 0.409], [8.177, 4.397, 0.815]]}}, "run_times": ["r²SCAN response to a field in our DFT code, 4 runs (98 to 100 atoms): 27 to 31 s each on one H100."]}